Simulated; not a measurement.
{"formula": "Mg3MnSe4", "space_group": "Pmn2_1", "property": "refractive index and optical absorption", "method": {"name": "r²SCAN+rVV10 by independent particles, moved to HSE06's gap, without excitons, local fields, phonons or spin–orbit coupling", "program": "dft", "known_error": "We have no test on magnets, and in our tests on 54 other crystals with direct gaps over 1.2 eV, it missed the refractive index measured below the gap by 3% on average."}, "notes": ["In a magnet one shift for all transitions is crude, and those within an ion's own shell, which colour many such crystals, are missing.", "The onsets share the error of HSE06's gap. In our tests on eight chalcogenides of divalent manganese, HSE06 missed the measured gap by 0.3 eV on average, and was about 1 eV too narrow in the one oxide.", "The remaining notes are on the crystal's structure and ground state.", "Without a U, the gap in r²SCAN+rVV10 of a compound with moments on an open d shell can be several times too narrow.", "r²SCAN+rVV10 can choose the wrong magnetic order, or give one to a crystal that really has none."], "values": {"refractive_index_at_long_wavelengths": 2.14, "electronic_permittivity": 4.58, "refractive_index_at_589_nm": 2.23, "refractive_index_at_589_nm_by_polarisation": {"along a": 2.22, "along b": 2.22, "along c": 2.25}, "birefringence_at_long_wavelengths": 0.02, "birefringence_at_589_nm": 0.027, "abbe_number": 17, "onset_of_direct_absorption_at_1_per_μm_eV": 3.47, "onset_above_band_gap_eV": 0.05, "onset_of_direct_absorption_at_10_per_μm_eV": 4.03, "direct_absorption_at_589_nm_per_μm": 0, "efficiency_of_an_ideal_solar_cell_0.5_μm_thick_by_direct_absorption_percent": 1.4}, "structure": {"cell": {"a": 8.386, "b": 7.261, "c": 6.782}, "sites": [["Mg", "2a", 0, 0.1652, 0], ["Mg", "4b", 0.2504, 0.6671, -0.0004], ["Mn", "2a", 0, 0.8327, 0.4993], ["Se", "2a", 0, 0.1633, 0.6207], ["Se", "2a", 0, 0.8322, 0.1249], ["Se", "4b", 0.2483, 0.6678, 0.6204]], "relaxed_in": "r²SCAN+rVV10", "starting_structure": "a guess, made by putting other elements into another crystal's structure, and relaxing or resizing it with learned potentials"}, "ground_state": {"method": "r²SCAN+rVV10", "program": "dft", "energy_above_hull_meV_per_atom": 29, "magnetic_order": "antiferromagnetic"}, "notes_on_the_results": {"notes": ["Every transition is moved up by 0.56 eV, which makes the least direct gap 3.42 eV, as in HSE06. That is also its band gap.", "The transition across r²SCAN+rVV10's least direct gap is allowed: its Kane energy 2|p|²/m is 4.68 eV, as a mean over polarisations (0.02 along a, 6.4 along b and 7.6 along c). That is summed over the 2 transitions within about 0.03 eV of the lowest. Another strong transition lies only 0.12 eV higher, and isn't counted.", "Some polarisation reaches 1 per μm at 3.44 eV, and at 3.55 eV all of them do, a spread of 0.11 eV. By axis, it is first reached at 3.55 eV along a, 3.46 eV along b and 3.44 eV along c.", "Up to 10 eV, the mean ε₂, smoothed, has peaks of 1.6 at 4.2 eV, 5.8 at 5.4 eV, 8.6 at 6.9 eV and 7.1 at 8.2 eV."]}, "run_times": {"this_property": ["HSE06 single point with band energies (32 atoms, 8 k-points, bands at 5 k-points, spin-polarised): 2.6 min on 32 vCPUs (AMD EPYC).", "r²SCAN+rVV10 single point with independent-particle optics, 2 runs (32 atoms, 54 k-points, spin-polarised): 2.6 min (1 k-point for the optics, 85 empty bands) and 1.7 h (169 empty bands) on 16 vCPUs (AMD EPYC).", "Together these used 29 vCPU-hours."]}}